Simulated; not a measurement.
{"what": "Modifying a surface, as before an etch: O replaced by 2 Cl, on bare amorphous HfO₂", "coverage": "1 exchange in the cell, which is 0.8 per nm²", "series": "The coverage changes, through 1, 3, 6 and 9 in the cell.", "method": "Plane-wave PAW DFT in our DFT code, with a smooth cutoff centred on 570 eV, a Γ-centred 2×2 mesh, a dipole correction, and Gaussian smearing of 0.02 eV, extrapolated to zero. Slabs and gases were relaxed in r²SCAN+rVV10. RPBE, rev-vdW-DF2 and HSE06 are single points on the r²SCAN+rVV10 structures and lattice, and of those only rev-vdW-DF2 has dispersion. The cell keeps the untreated lattice, so a modified layer can be strained. Energies have no zero-point, thermal or spin–orbit terms, and none is a barrier. Each slab's energy had a search for lower electronic states, spin-polarised ones included (a lighter one in HSE06). Each gas is the lowest of a few shapes, in each functional's own lowest spin, which needn't be the measured ground state.", "starting_surface": "Hf₂₈H₆O₅₉, over 119.5 Å². The slab was cut from a glass that the learned potential PET-MAD-S 1.6 quenched from the melt, and that r²SCAN+rVV10 relaxed to zero stress. Its lower part is held, and carries three split water molecules. That potential placed the water, and annealed the slab, and r²SCAN+rVV10 then chose among several forms. This is one patch of 1.2 nm² of one glass, whose sites differ from each other and from other patches'.", "search": "Basin hopping with short anneals, on the learned potentials PET-MAD-XS and PET-MAD-S (1.6), which have no spin, tried 5,182 structures, with the added atoms on the surface, in its bonds and beneath it. The lowest structures with other added elements were also tried here, first on a learned potential. The surface's own atoms could move, but none was added or lost beyond the exchange, which fixes only the net composition. A structure didn't count if a molecule had come off, if two like added atoms had bonded, if one lay among the held atoms, or if it stood over 6 Å above the starting top. DFT calculated 16 of them and relaxed 7, with PET-MAD-S choosing the optimiser's steps. The lowest in this cell needn't be the real surface's form, nor one that it can reach.", "known_errors": "This surface's values haven't been checked against measurements. On elemental metals, r²SCAN+rVV10 overbound 14 measured adatoms by a mean 12% of their bonds (0.41 eV), and RPBE erred by 5%. Against nine measured enthalpies of reactions among main-group gases, the bare electronic energies were off by a mean 2% (0.16 eV) in r²SCAN+rVV10, 8% in RPBE, 5% in rev-vdW-DF2 and 2% in HSE06. Against four of tungsten's fluorides, which also lack spin–orbit coupling, r²SCAN+rVV10 overbound by a mean 7% (0.9 eV). Removal energies haven't been checked against measurements, and aren't etch rates. They can jump by several eV between coverages, with how well the hole heals. Of about 1,600 whose remaining atoms another calculation also reached, a fifth were over 10% lower with the rest in its lowest known form. RPBE's removal energies can be far below the others'. In one test each on Si, TiN and HfO₂, relaxing the slabs in RPBE at its own volume raised them by 1, 5 and 19% (up to 0.65 eV), which closed under a fifth of that difference. A second search, twice as hard and from another seed, ended over 0.05 eV a cell above or below the first in 3 of 78 plain overlayers, and in 33 of 76 rebuilt layers. Those 33 differed by a median 3% of the mean reaction energy (0.04 eV), and four by over 10%. On the same structures and one k-point, VASP differed from our DFT code by a mean 0.7% in both 173 reaction energies (0.01 eV) and 100 removal energies (0.03 eV).", "lowest_structure_in_r²SCAN+rVV10": "The added atoms lie on the surface, and break none of its back bonds. New bonds among the surface's own atoms: 1 Hf–O.", "reaction_energies_eV (negative is downhill)": [{"reaction": "O(surface) + 2 HCl(g) → 2 Cl(surface) + H₂O(g)", "mean_from_the_starting_surface": {"r²SCAN+rVV10": -2.87, "RPBE": -1.84, "rev-vdW-DF2": -2.51, "HSE06": -2.55}, "methods_on_its_sign": "they agree"}, {"reaction": "O(surface) + Cl₂(g) → 2 Cl(surface) + 1/2 O₂(g)", "mean_from_the_starting_surface": {"r²SCAN+rVV10": -2.3, "RPBE": -1.29, "rev-vdW-DF2": -1.8, "HSE06": -1.89}, "methods_on_its_sign": "they agree"}], "the_modified_layer": {"about": "All in r²SCAN+rVV10, as means over each group. For the surface's own atoms, two numbers are the values before and after the modification. Bonds are judged by distance. A back bond joins two of the starting surface's atoms, other than H and terminal groups, and counts as broken once it's 25% longer or another atom has gone into it. ICOHP (more negative for a stronger covalent bond, and not a bond energy) and the bond order ICOBI come from our DFT code's own, still provisional projection, and compare only between bonds of the same elements. Bader's charges are left out where their basins are in doubt. Löwdin's depend on the projection, and show only trends.", "added_atoms": [{"atoms": "1 Cl, bonded to 2 Hf", "height_over_those_Å": 1.76, "Bader_charge_e": -0.69, "Löwdin_charge_e": -0.3, "Cl–Hf": {"length_Å": 2.599, "range_Å": [2.56, 2.64], "ICOHP_eV": -3.34, "ICOBI": 0.49}}, {"atoms": "1 Cl, bonded to 1 Hf", "height_over_those_Å": 2.18, "Bader_charge_e": -0.66, "Löwdin_charge_e": -0.32, "Cl–Hf": {"length_Å": 2.369, "ICOHP_eV": -5.61, "ICOBI": 0.94}}], "lowest_and_highest_added_atom_over_the_starting_top_Å": [0.08, 0.5], "mean_distance_to_the_nearest_like_added_atom_Å": {"Cl": 3.7}, "the_surface's_atoms": [{"atoms": "3 Hf, bonded to 1 Cl of the added atoms", "rise_Å": -0.05, "Bader_charge_e": [2.68, 2.68], "change_of_Löwdin_charge_e": -0.07, "back_bonds_an_atom": {"before": 5.7, "kept": 5.0, "lost_in_the_exchange": 0.7, "new": {"O": 0.3}}, "kept_back_bonds": {"to": "O", "length_Å": [2.149, 2.118], "ICOHP_eV": [-4.65, -4.78], "ICOBI": [0.593, 0.598]}}], "broken_back_bonds_in_the_cell": 0}, "levels_eV": {"about": "The edges are the highest filled and lowest empty levels on the mesh, from the vacuum over the top face. The whole slab's are often states of its untreated back. They are a thin slab's, which may be surface states, and aren't the bulk's ionisation energy or electron affinity.", "edges": {"r²SCAN+rVV10": {"before": {"whole_slab": [-7.07, -2.8]}, "after": {"whole_slab": [-7.55, -3.19]}}, "HSE06": {"before": {"whole_slab": [-7.76, -2.43]}, "after": {"whole_slab": [-8.26, -2.8]}}}, "rise_of_the_vacuum_level_over_the_held_atoms'_potential": {"r²SCAN+rVV10": 0.5, "RPBE": 0.51, "rev-vdW-DF2": 0.46, "HSE06": 0.52}}, "other_structures": {"others_that_r²SCAN+rVV10_relaxed_to_within_0.01_to_0.2_eV_a_cell": 3, "some_with_other_sites_or_bonds (which needn't be the next lowest)": [{"r²SCAN+rVV10_energy_above_this_one_eV_a_cell": 0.06, "added_atoms": "2 Cl bonded to 2 Hf. Broken bonds of the surface's own: 3. New ones: 3."}]}, "structure": {"about": "Relaxed in r²SCAN+rVV10, in Cartesian Å, and without its 59 deepest atoms.", "cell": [[11.045, 0.0, 0.0], [-0.301, 10.819, 0.0], [0.0, 0.0, 31.0]], "added": ["Cl 3.03 6.93 13.64", "Cl 3.03 10.60 13.22"], "others": ["O 4.48 3.05 13.08", "O 6.68 0.35 12.62", "O 6.28 5.83 12.34", "Hf 5.04 1.37 12.16", "O 1.00 4.93 11.81", "O 1.04 8.61 11.80", "Hf 5.08 4.36 11.74", "O 9.61 6.78 11.67", "Hf 2.12 6.78 11.46", "O 9.72 10.45 11.43", "Hf 7.69 10.77 11.26", "O 6.35 2.67 11.24", "Hf 7.61 6.55 11.19", "O 1.58 1.23 11.08", "Hf 1.96 3.26 11.01", "O 3.44 5.27 11.01", "O 7.95 8.67 10.94", "Hf 10.28 8.55 10.80", "Hf 2.27 10.07 10.75", "O 8.42 4.73 10.68", "Hf 10.42 5.15 10.61", "O 4.44 0.21 10.59", "O 3.87 2.83 10.59", "O 8.75 1.66 10.39", "O 3.08 8.13 10.25", "O -0.05 3.12 10.20", "Hf 10.75 1.04 10.02", "O 0.50 6.83 9.94", "O 0.47 9.92 9.72", "O 5.79 4.46 9.61", "Hf 7.49 3.15 9.61", "O 6.66 10.44 9.59", "O 6.78 6.90 9.41"]}, "run_times": ["r²SCAN+rVV10 relaxation of the starting surface in our DFT code, with other functionals' single points (93 atoms): 1,091 s on 16 vCPUs (AMD EPYC).", "r²SCAN+rVV10 relaxations of a gas in our DFT code, with other functionals' single points, 4 runs (2 to 3 atoms): 93 to 800 s each on 8 vCPUs (AMD EPYC).", "relaxations with the treatment undone, on the learned potential PET-MAD-S (1.6): 170 s on 16 vCPUs (AMD EPYC).", "HSE06 single points in our DFT code, from r²SCAN+rVV10's states, 2 runs (93 to 94 atoms): 49 to 51 s each on one H200.", "basin hopping on the learned potentials PET-MAD-XS and PET-MAD-S (1.6), 2 runs (94 atoms): 726 to 836 s each on 16 vCPUs (AMD EPYC, Intel Xeon).", "r²SCAN+rVV10 relaxations of a coverage's candidates in our DFT code, with other functionals' single points (94 atoms): 2,508 s on 16 vCPUs (AMD EPYC).", "relaxations with a learned potential, and not DFT (94 atoms): 2 s on one shared H100.", "a look for atoms to remove, on the learned potential PET-MAD-S (1.6): 1 s on 16 vCPUs (AMD EPYC)."]}